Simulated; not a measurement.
{"formula": "BaAg2GeSeS3", "space_group": "Cm", "property": "infrared spectrum", "method": {"name": "r²SCAN+rVV10, from the harmonic vibrations at Γ and the Born charges, with the response to a field in r²SCAN", "program": "dft", "known_error": "In our tests of r²SCAN on 200 measured infrared and Raman lines of 41 crystals, half of the frequencies were within 1.6% and nine in ten within 7%, soft ones worst, but no intensity was compared with a measurement."}, "notes": ["By symmetry, the optical modes are 12A′ + 9A″, seen in both Raman and infrared spectra.", "Only a few kinds of bond are examined in naming a mode's motion, so it may also stretch others.", "The lines are at their harmonic, transverse frequencies, and a negative one is imaginary. Stability away from Γ wasn't calculated. Intensities are areas, averaged over directions and for a mole of the formula as it's written. A relative one has the largest as 100. Brackets give the direction of the field that is absorbed. Only the main shares of the kinetic energy are given.", "The remaining notes are on the crystal's structure and ground state.", "r²SCAN+rVV10 puts Cu's and Ag's filled d levels too high, so such a compound's gap is typically 0.6 to 1.1 eV too narrow, and can close."], "caution": "Some of these results are doubtful; see the notes after them.", "structure": {"cell": {"a": 8.077, "b": 9.672, "c": 6.331, "beta": 129.19}, "sites": [["Ag", "4b", 0, 0.2428, 0], ["Ba", "2a", 0.5018, 0, 0.487], ["Ge", "2a", 0.0178, 0, 0.51], ["Se", "2a", 0.6597, 0, 0.1103], ["S", "2a", 0.0416, 0, 0.8787], ["S", "4b", 0.1689, 0.1897, 0.5043]], "relaxed_in": "r²SCAN+rVV10", "starting_structure": "a calculated one from the Open Quantum Materials Database"}, "values": {"infrared_active_lines": 21, "strongest_line_cm-1": 391, "its_intensity_km_per_mol": 353, "total_intensity_km_per_mol": 1869, "highest_polar_longitudinal_frequency_cm-1": 410, "lines": [{"frequency_cm-1": -16, "symmetry": "A″ (∥ b)", "relative_intensity": 0, "raman_active": true, "kinetic_energy": "Ag 99%"}, {"frequency_cm-1": 43, "symmetry": "A′ (⊥ b)", "relative_intensity": 0, "raman_active": true, "kinetic_energy": "Ag 41%, Ba 31%, Se 19%"}, {"frequency_cm-1": 47, "symmetry": "A″ (∥ b)", "relative_intensity": 0, "raman_active": true, "kinetic_energy": "Ba 48%, Ag 30%"}, {"frequency_cm-1": 53, "symmetry": "A′ (⊥ b)", "relative_intensity": 1, "raman_active": true, "kinetic_energy": "Ag 59%, Ba 27%"}, {"frequency_cm-1": 80, "symmetry": "A″ (∥ b)", "relative_intensity": 0, "raman_active": true, "kinetic_energy": "Ag 83%"}, {"frequency_cm-1": 81, "symmetry": "A′ (⊥ b)", "relative_intensity": 1, "raman_active": true, "kinetic_energy": "Ag 67%"}, {"frequency_cm-1": 104, "symmetry": "A′ (⊥ b)", "relative_intensity": 25, "raman_active": true, "kinetic_energy": "Ba 39%, Ge 18%"}, {"frequency_cm-1": 117, "symmetry": "A″ (∥ b)", "relative_intensity": 34, "raman_active": true, "kinetic_energy": "Ge 29%, Ag 26%, S 23%"}, {"frequency_cm-1": 120, "symmetry": "A′ (⊥ b)", "relative_intensity": 33, "raman_active": true, "kinetic_energy": "Ba 41%, Se 19%, Ge 17%"}, {"frequency_cm-1": 138, "symmetry": "A′ (⊥ b)", "relative_intensity": 0, "raman_active": true, "kinetic_energy": "Se 42%, Ag 23%, S 16%"}, {"frequency_cm-1": 155, "symmetry": "A″ (∥ b)", "relative_intensity": 0, "raman_active": true, "kinetic_energy": "Se 47%, S 33%"}, {"frequency_cm-1": 167, "symmetry": "A″ (∥ b)", "relative_intensity": 17, "raman_active": true, "kinetic_energy": "S 51%, Se 28%"}, {"frequency_cm-1": 168, "symmetry": "A′ (⊥ b)", "relative_intensity": 7, "raman_active": true, "kinetic_energy": "S 87%"}, {"frequency_cm-1": 203, "symmetry": "A′ (⊥ b)", "relative_intensity": 54, "raman_active": true, "kinetic_energy": "S 71%, Ge 20%"}, {"frequency_cm-1": 216, "symmetry": "A″ (∥ b)", "relative_intensity": 0, "raman_active": true, "kinetic_energy": "S 100%"}, {"frequency_cm-1": 233, "symmetry": "A′ (⊥ b)", "relative_intensity": 69, "raman_active": true, "kinetic_energy": "S 80%"}, {"frequency_cm-1": 250, "symmetry": "A″ (∥ b)", "relative_intensity": 37, "raman_active": true, "kinetic_energy": "S 87%"}, {"frequency_cm-1": 267, "symmetry": "A′ (⊥ b)", "relative_intensity": 25, "raman_active": true, "kinetic_energy": "Se 51%, Ge 40%", "motion": "stretches Ge–Se"}, {"frequency_cm-1": 368, "symmetry": "A′ (⊥ b)", "relative_intensity": 35, "raman_active": true, "kinetic_energy": "S 87%", "motion": "stretches Ge–S"}, {"frequency_cm-1": 384, "symmetry": "A′ (⊥ b)", "relative_intensity": 88, "raman_active": true, "kinetic_energy": "S 72%, Ge 28%", "motion": "stretches Ge–S"}, {"frequency_cm-1": 391, "symmetry": "A″ (∥ b)", "relative_intensity": 100, "raman_active": true, "kinetic_energy": "S 70%, Ge 29%", "motion": "stretches Ge–S"}]}, "ground_state": {"method": "r²SCAN+rVV10", "program": "dft", "energy_above_hull_meV_per_atom": 5, "magnetic_order": "none"}, "notes_on_the_results": {"notes": ["The second strongest line, at 384 cm⁻¹, is 88% as strong as the strongest, so a small error could make them change places.", "The Born charges, as means over directions and each element's atoms, are 1.09 for Ag, 2.78 for Ba, 2.87 for Ge, −1.82 for Se and −2.01 for S. A line's dipole needn't follow from the mean Born charges, since their principal values run from 0.57 to 1.39 for Ag, from −2.35 to −1.48 for Se and from −2.72 to −1.49 for S.", "The lowest vibration at Γ, at 16i cm⁻¹, is too near zero to tell whether the crystal would distort."]}, "run_times": {"this_property": ["r²SCAN+rVV10 finite-difference Γ-point phonons with their ground state (8 atoms, 5×5×5 k-mesh): 2.1 min on 16 vCPUs (Intel Xeon).", "r²SCAN DFPT permittivity and Born charges with their ground state (8 atoms, 5×5×5 k-mesh, further k-points of its own for the field's response): 26 s on 16 vCPUs (AMD EPYC).", "Together these used 41 vCPU-minutes."]}}